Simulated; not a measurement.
{"material": "amorphous SiO₂/largely crystalline HfO₂ with an oxide layer of 50% Ce and 50% Sn", "family": "dipole layers between amorphous silica and largely crystalline hafnia", "design": {"dopant": "Sn", "codopant": "Ce", "share": 50}, "added_cations_1e14_per_cm2": {"Ce": 3.63, "Sn": 3.63}, "method": "Learned potentials made this structure. NEP89 quenched the two films, and PET-MAD relaxed them, and then, with every mass set to 25 u, melted the middle of the stack at 5000 K, held it at 3200 K for 4.5 ps, cooled it to 1400 K in 9 ps and then to 100 K, and relaxed it. r²SCAN at 500 eV (PAW, Γ point, dipole correction) then relaxed it for up to 12 steps, towards 0.12 eV/Å. Atoms tagged 0 stayed where the potentials put them, and those tagged 2 moved as one body. The undoped stacks' and crystalline oxides' values were calculated beforehand in the DFT code, with the same PAW files. A threshold shift is the vacuum step of a blank, which is the same stack with a layer of HfO₂, less this stack's.", "check_against_measurements": "This method missed its check: for six elements, differences between mean shifts were 0.32 V off, where 0.25 was allowed and predicting no change gives 0.44. That supports a large change's direction, and not its size. The other quantities are unchecked. No measured shift was compared for Ce. No measured shift was compared for Sn.", "limits": "There is no silicon channel, gate metal or fixed charge, and the layer was put at the interface by hand. The potentials have no explicit long-range electrostatics. PET-MAD's energies favour large dipoles more than r²SCAN's do, so it probably exaggerates differences between layers. The slab's free faces can set its gap. The melt's height is fixed by an assumed volume for each oxide, which the added thickness mostly repeats.", "note": "This is one small glass. Its step scatters from glass to glass by 0.6 to 1.2 V, depending on the layer, so only the mean of many is a prediction. A state's shares are as the DFT code divides it among the atoms, and another division would give other shares.", "zero_of_the_shifts": "The blank only adds HfO₂ to HfO₂, which should shift nothing, yet its vacuum step lies 0.26 ± 0.05 V from that of the stack with no layer, for an unknown cause. So the zero of these shifts is unsure by about that much, and those from the blank were mostly more negative than the measured ones.", "threshold_shift_of_all_cells_V": {"mean": -0.331, "standard_error": 0.055, "cells": 119, "mean_from_the_stack_with_no_layer": -0.073}, "r2SCAN": {"vacuum_step_hafnia_less_silica_eV": -1.464, "slab_gap_eV": 1.129, "highest_filled_state_shares": {"O": 0.95, "Si": 0.0, "Hf": 0.04, "Sn": 0.0, "Ce": 0.01}, "lowest_empty_state_shares": {"O": 0.03, "Si": 0.0, "Hf": 0.0, "Sn": 0.0, "Ce": 0.97}, "threshold_shift_V": -0.377, "largest_force_left_eV_per_angstrom": 0.095, "dopants": {"Ce": {"effective_coordination_number": 4.74, "oxygen_bond_angstrom": 2.226, "share_of_its_oxygens_on_Si": 0.5, "share_of_its_oxygens_on_Hf": 0.45}, "Sn": {"effective_coordination_number": 4.88, "oxygen_bond_angstrom": 2.031, "share_of_its_oxygens_on_Si": 0.33, "share_of_its_oxygens_on_Hf": 0.56}}, "Si_O_Si_bridges": 40, "oxygens_on_one_Si": 16, "O_O_bonds": 0}, "structure_from_the_learned_potentials": {"cell_angstrom": [10.5, 10.5, 30.0], "elements": "O Si O Si O O Si Si O Si O Si O O O O Si O O O O Si Si O O O Si O O O O O Si O O O O Si O O O O Si O O Si Si Si O O O Si O O Si O O O O O O Si Si O O O O O Si Si Si Si O Hf O O Hf O O O Hf Hf O O O Hf O Hf O Hf O O Hf O O O O Hf O O O O O Hf Hf O O Hf Hf O O Hf Hf O Hf O O Hf O O O O O O O O Hf O Hf O Hf O O O O O O Hf O O O Hf Hf Hf O O O Sn O Sn O O Ce O Ce Sn O Ce Sn O O O O Ce O O O O", "tags": "001110000111110001010111100110010101011101101011111100110110000000000011112222222112121111212222121111112121222222222121111222211122121211112111111111111111111111111111", "positions_angstrom": [[10.264, 2.8, 5.678], [2.263, 7.018, 7.223], [2.927, 4.644, 12.9], [7.338, 3.952, 16.066], [3.217, 6.692, 11.375], [3.798, 2.827, 8.468], [10.419, 5.594, 7.718], [8.931, 3.667, 6.187], [3.517, 6.931, 6.22], [2.745, 6.271, 12.872], [4.391, 0.97, 10.296], [3.613, 2.37, 10.032], [4.183, 2.139, 13.044], [4.151, 8.853, 10.153], [2.628, 7.058, 8.803], [5.298, 7.05, 8.044], [6.586, 6.3, 8.636], [1.584, 1.671, 13.323], [7.691, 7.498, 8.701], [8.971, 6.702, 10.832], [1.378, 5.684, 7.04], [1.043, 1.742, 11.833], [6.896, 9.354, 12.592], [9.041, 2.088, 9.915], [0.494, 0.26, 11.337], [4.754, 1.205, 6.526], [3.985, 2.627, 6.863], [6.413, 9.902, 11.114], [4.875, 1.378, 15.377], [5.816, 10.239, 8.497], [1.142, 0.468, 6.309], [6.59, 10.469, 13.78], [9.658, 3.0, 8.749], [6.03, 8.043, 12.931], [2.437, 2.69, 6.315], [4.491, 7.777, 20.395], [10.167, 6.987, 8.495], [7.796, 5.66, 11.241], [4.294, 3.574, 10.879], [3.258, 0.922, 18.376], [7.506, 3.908, 5.401], [1.537, 8.495, 10.764], [5.211, 10.09, 10.036], [3.308, 9.922, 7.619], [10.25, 2.708, 12.021], [5.055, 7.336, 6.456], [0.523, 9.629, 10.186], [9.077, 7.598, 9.506], [6.527, 5.838, 10.202], [7.594, 1.985, 12.23], [9.517, 9.065, 9.991], [4.19, 3.704, 12.494], [1.452, 8.335, 6.715], [1.031, 9.946, 8.715], [2.924, 7.794, 10.234], [5.81, 4.532, 15.986], [5.306, 8.948, 6.233], [2.098, 2.214, 10.656], [8.489, 9.018, 12.868], [5.923, 6.235, 5.591], [10.247, 4.506, 8.901], [1.723, 9.815, 7.293], [6.281, 4.722, 6.162], [6.855, 5.044, 7.651], [4.933, 3.802, 6.234], [8.547, 2.899, 7.57], [9.44, 5.187, 6.497], [0.447, 2.175, 8.164], [0.943, 2.064, 6.594], [4.836, 10.209, 7.191], [8.557, 1.933, 17.817], [8.753, 2.69, 11.4], [5.159, 3.295, 18.4], [2.19, 7.764, 20.676], [0.593, 6.291, 24.536], [0.588, 8.733, 24.597], [9.342, 2.345, 24.174], [2.338, 6.34, 22.577], [4.088, 6.29, 24.534], [2.339, 1.093, 22.593], [2.338, 7.586, 24.166], [4.158, 4.734, 17.132], [9.186, 6.913, 18.389], [9.339, 9.065, 22.784], [2.984, 3.455, 15.987], [5.841, 2.345, 24.175], [0.261, 8.196, 20.684], [5.949, 9.567, 20.403], [5.586, 4.137, 13.179], [1.398, 3.049, 17.168], [5.836, 6.344, 22.576], [1.328, 6.91, 13.335], [0.592, 4.927, 23.059], [2.339, 3.811, 22.778], [7.59, 8.733, 24.599], [0.59, 3.489, 24.593], [7.828, 9.981, 20.925], [9.339, 7.589, 24.167], [7.516, 0.824, 17.217], [7.214, 7.692, 20.189], [5.904, 1.107, 19.735], [3.472, 6.702, 16.656], [4.02, 10.184, 21.026], [9.114, 8.458, 19.679], [4.09, 10.179, 23.075], [9.344, 7.611, 15.3], [9.342, 6.341, 22.58], [6.242, 2.008, 13.699], [7.591, 10.181, 23.077], [5.841, 3.815, 22.78], [7.591, 1.047, 24.552], [2.34, 2.342, 24.175], [0.59, 10.179, 23.076], [9.343, 3.811, 22.776], [7.593, 4.927, 23.056], [0.593, 1.046, 24.552], [4.088, 8.731, 24.595], [10.133, 2.147, 20.759], [4.091, 1.045, 24.55], [5.165, 6.114, 18.462], [2.608, 4.194, 18.323], [10.061, 1.748, 17.173], [6.972, 4.52, 20.695], [5.841, 9.069, 22.788], [7.593, 3.49, 24.59], [5.84, 1.097, 22.593], [5.839, 7.587, 24.166], [9.658, 10.242, 15.089], [4.18, 7.982, 18.181], [1.19, 8.613, 15.886], [4.089, 4.927, 23.058], [2.339, 9.066, 22.784], [0.284, 4.611, 16.722], [9.34, 1.092, 22.594], [1.783, 1.14, 16.16], [7.588, 6.292, 24.53], [6.555, 7.848, 15.765], [2.572, 0.833, 20.218], [1.979, 6.075, 19.893], [4.129, 9.314, 16.592], [4.089, 3.488, 24.591], [5.552, 3.0, 20.307], [2.329, 4.152, 20.268], [5.89, 6.214, 20.337], [1.197, 2.368, 19.352], [8.126, 5.297, 15.641], [3.591, 2.492, 20.681], [3.043, 1.17, 14.532], [4.257, 4.858, 20.929], [9.605, 6.159, 16.659], [7.95, 3.417, 17.465], [8.317, 4.179, 11.023], [5.124, 0.932, 17.56], [0.487, 4.0, 21.082], [10.458, 8.597, 13.703], [3.092, 8.268, 15.285], [8.741, 2.001, 19.435], [7.735, 9.439, 15.768], [0.379, 10.319, 16.697], [7.625, 5.898, 12.807], [9.62, 9.581, 18.047], [5.752, 9.292, 18.456], [2.798, 9.745, 13.962], [6.194, 6.325, 14.198], [3.81, 6.846, 13.997], [7.464, 2.759, 15.001], [0.655, 0.396, 20.912], [2.521, 8.782, 19.003]]}, "structure_after_r2SCAN": {"cell_angstrom": [10.5, 10.5, 30.0], "elements": "O Si O Si O O Si Si O Si O Si O O O O Si O O O O Si Si O O O Si O O O O O Si O O O O Si O O O O Si O O Si Si Si O O O Si O O Si O O O O O O Si Si O O O O O Si Si Si Si O Hf O O Hf O O O Hf Hf O O O Hf O Hf O Hf O O Hf O O O O Hf O O O O O Hf Hf O O Hf Hf O O Hf Hf O Hf O O Hf O O O O O O O O Hf O Hf O Hf O O O O O O Hf O O O Hf Hf Hf O O O Sn O Sn O O Ce O Ce Sn O Ce Sn O O O O Ce O O O O", "tags": "001110000111110001010111100110010101011101101011111100110110000000000011112222222112121111212222121111112121222222222121111222211122121211112111111111111111111111111111", "positions_angstrom": [[10.264, 2.8, 5.678], [2.263, 7.018, 7.223], [2.981, 4.653, 12.946], [7.236, 3.868, 16.062], [3.194, 6.685, 11.37], [3.798, 2.827, 8.468], [10.419, 5.594, 7.718], [8.931, 3.667, 6.187], [3.517, 6.931, 6.22], [2.857, 6.278, 12.898], [4.364, 0.963, 10.293], [3.603, 2.374, 10.023], [4.19, 2.121, 13.063], [4.135, 8.85, 10.16], [2.628, 7.058, 8.803], [5.298, 7.05, 8.044], [6.586, 6.3, 8.636], [1.591, 1.74, 13.267], [7.691, 7.498, 8.701], [8.981, 6.664, 10.809], [1.378, 5.684, 7.04], [1.029, 1.768, 11.79], [6.995, 9.35, 12.528], [9.059, 2.031, 9.886], [0.499, 0.277, 11.313], [4.754, 1.205, 6.526], [3.985, 2.627, 6.863], [6.389, 9.906, 11.109], [4.873, 1.124, 15.299], [5.816, 10.239, 8.497], [1.142, 0.468, 6.309], [6.705, 10.401, 13.767], [9.658, 3.0, 8.749], [6.255, 7.984, 12.925], [2.437, 2.69, 6.315], [4.311, 7.73, 20.293], [10.167, 6.987, 8.495], [7.813, 5.608, 11.2], [4.288, 3.562, 10.892], [2.905, 1.064, 18.176], [7.506, 3.908, 5.401], [1.513, 8.486, 10.771], [5.19, 10.092, 10.024], [3.308, 9.922, 7.619], [10.225, 2.724, 11.983], [5.055, 7.336, 6.456], [0.512, 9.632, 10.179], [9.078, 7.594, 9.5], [6.518, 5.846, 10.207], [7.581, 1.959, 12.197], [9.513, 9.062, 9.978], [4.212, 3.679, 12.505], [1.452, 8.335, 6.715], [1.031, 9.946, 8.715], [2.905, 7.796, 10.231], [5.714, 4.446, 15.958], [5.306, 8.948, 6.233], [2.079, 2.242, 10.615], [8.614, 9.074, 12.622], [5.923, 6.235, 5.591], [10.247, 4.506, 8.901], [1.723, 9.815, 7.293], [6.281, 4.722, 6.162], [6.855, 5.044, 7.651], [4.933, 3.802, 6.234], [8.547, 2.899, 7.57], [9.44, 5.187, 6.497], [0.447, 2.175, 8.164], [0.943, 2.064, 6.594], [4.836, 10.209, 7.191], [8.383, 1.849, 17.835], [8.736, 2.658, 11.349], [5.0, 3.242, 18.353], [2.007, 7.735, 20.617], [0.392, 6.223, 24.414], [0.387, 8.664, 24.476], [9.142, 2.276, 24.053], [2.138, 6.272, 22.455], [3.888, 6.222, 24.412], [2.139, 1.024, 22.471], [2.138, 7.518, 24.044], [4.025, 4.656, 17.046], [9.117, 6.795, 18.266], [9.138, 8.997, 22.662], [2.963, 3.108, 15.918], [5.641, 2.276, 24.053], [0.071, 8.035, 20.592], [5.74, 9.485, 20.282], [5.616, 4.11, 13.172], [1.275, 2.834, 17.13], [5.636, 6.276, 22.454], [1.527, 6.976, 13.553], [0.391, 4.859, 22.937], [2.139, 3.742, 22.656], [7.39, 8.665, 24.477], [0.39, 3.421, 24.472], [7.617, 9.869, 20.807], [9.139, 7.52, 24.046], [7.318, 0.766, 17.23], [7.032, 7.575, 20.018], [5.679, 1.026, 19.622], [3.227, 6.597, 16.558], [3.839, 10.161, 20.919], [8.92, 8.313, 19.595], [3.889, 10.111, 22.953], [9.205, 7.486, 15.156], [9.142, 6.272, 22.458], [6.235, 1.912, 13.664], [7.39, 10.112, 22.956], [5.641, 3.747, 22.658], [7.39, 0.979, 24.43], [2.14, 2.274, 24.054], [0.389, 10.111, 22.954], [9.143, 3.742, 22.654], [7.393, 4.859, 22.935], [0.393, 0.977, 24.43], [3.887, 8.663, 24.474], [9.959, 2.162, 20.71], [3.89, 0.977, 24.429], [4.936, 6.059, 18.346], [2.461, 4.095, 18.179], [9.888, 1.614, 17.214], [6.781, 4.46, 20.608], [5.64, 9.001, 22.666], [7.393, 3.421, 24.468], [5.64, 1.028, 22.471], [5.638, 7.519, 24.044], [9.47, 10.137, 15.078], [3.881, 7.912, 18.113], [0.997, 8.487, 15.927], [3.889, 4.858, 22.937], [2.138, 8.997, 22.662], [0.212, 4.45, 16.599], [9.14, 1.023, 22.472], [1.493, 1.036, 15.999], [7.388, 6.224, 24.408], [6.425, 7.795, 15.817], [2.344, 0.712, 20.05], [2.048, 6.131, 19.64], [3.817, 9.226, 16.553], [3.889, 3.42, 24.47], [5.339, 2.906, 20.272], [2.159, 4.141, 20.122], [5.687, 6.129, 20.215], [0.968, 2.367, 19.301], [8.042, 5.201, 15.635], [3.366, 2.428, 20.527], [2.954, 1.194, 14.553], [4.077, 4.775, 20.824], [9.598, 6.053, 16.544], [7.815, 3.34, 17.471], [8.279, 4.125, 10.891], [4.876, 0.902, 17.495], [0.313, 4.088, 20.938], [10.385, 8.596, 13.686], [2.885, 8.154, 15.17], [8.527, 1.926, 19.455], [7.578, 9.373, 15.899], [0.207, 10.196, 16.685], [7.704, 5.753, 12.784], [9.334, 9.467, 17.951], [5.488, 9.217, 18.338], [2.58, 9.739, 13.977], [6.277, 6.252, 14.17], [3.984, 6.874, 13.94], [7.39, 2.666, 15.012], [0.44, 0.352, 20.79], [2.325, 8.974, 19.049]]}, "run_times": ["melt and quench of 2 cells with the learned potential PET-MAD, 64 runs (168 atoms): 2,200 to 5,643 s each on 4 vCPUs (AMD EPYC, Intel Xeon).", "r²SCAN relaxation, 127 runs (168 atoms): 482 to 7,716 s each on 16 vCPUs (AMD EPYC, Intel Xeon).", "HSE06 single point, 4 runs (168 atoms): 494 to 1,278 s each on 16 vCPUs (AMD EPYC, Intel Xeon)."]}